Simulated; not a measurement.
{"material": "β-Al₀.₅Ga₁.₅O₃/β-Al₁.₂₅In₀.₅Ga₀.₂₅O₃ on β-Al₀.₇₅Ga₁.₂₅O₃(001)", "family": "junctions of β-Ga₂O₃'s alloys", "design": {"substrate": "beta-Al0.75Ga1.25O3", "face": "001", "first": "beta-Al0.5Ga1.5O3", "second": "beta-Al1.25In0.5Ga0.25O3"}, "junction": "β-Al₀.₅Ga₁.₅O₃/β-Al₁.₂₅In₀.₅Ga₀.₂₅O₃ on β-Al₀.₇₅Ga₁.₂₅O₃(001)", "structure": "β-gallia", "substrate": "β-Al₀.₇₅Ga₁.₂₅O₃", "face": "(001)", "method": {"program": "dft", "version": "0.2.0 for most permittivities and relaxations of superlattices", "settings": "PAW at 520 eV. Each layer is relaxed in r²SCAN as a strained bulk crystal. Its band edges are those of a dielectric-dependent hybrid, which is PBE0 with its share of exact exchange set once to the inverse of the layer's electronic permittivity in r²SCAN. r²SCAN adds the shifts from a finer k-mesh and from spin–orbit coupling. The potentials at the atoms of an r²SCAN superlattice line up the two layers, whose middles are held while the interfaces relax, and the barriers are the mean of its two interfaces'."}, "check_against_measurements": {"summary": "The barrier for electrons was compared with 10 measured junctions of β-(Al,Ga)₂O₃ on β-Ga₂O₃ (Bhuiyan et al., 2020, 2021 and 2023; Wakabayashi et al., 2018), each a valence offset from photoemission plus measured gaps, with up to 52% Al, which was rounded to eighths. Its mean error was 0.07 eV in a value and 0.12 eV in a change between two junctions, but nine of the ten come from one laboratory and are uncertain by 0.15 to 0.2 eV, and four are on (100), which isn't offered here since its calculated value depends by up to 0.2 eV on where the alloy's cell is cut. The barrier for holes, on which the type of alignment rests, failed its check, and the face's effect, alloys with In or more Al, other substrates and the gaps are unchecked.", "properties": {"barrier for electrons": {"bar": "met", "least_change_taken_as_resolved": "0.2 eV"}}, "failed": {"barrier for holes": "an error in a change of 0.133 eV, against a bar of 0.06 and 0.125 for predicting no change"}}, "warnings": "An alloy is one small ordered cell, the interfaces are undoped, and the atoms don't vibrate. Whether a layer could be grown, or would relax its strain, separate or take another structure, is untested.", "definitions": "The barrier for electrons is the second layer's conduction edge less the first's, and that for holes is the first's valence edge less the second's. Of the four methods, the last is the result, and the only one that the check against measurements speaks of. The substrate only sets the lattice in the plane. Strain is positive under tension, against a lattice that in an alloy is interpolated linearly between calculated ones.", "barriers_from_the_first_layer_into_the_second_eV": {"r²SCAN": {"electrons": 0.029, "holes": -0.152}, "HSE06": {"electrons": -0.049, "holes": -0.146}, "dielectric-dependent hybrid": {"electrons": 0.007, "holes": -0.017}, "that hybrid with spin–orbit coupling": {"electrons": 0.008, "holes": -0.017}}, "calculated_alignment": "between straddling and staggered, as one barrier is under 0.1 eV", "layers": [{"material": "β-Al₀.₅Ga₁.₅O₃", "is_an_ordered_model_of_an_alloy": true, "strains_along_the_cell_vectors_in_the_plane_percent": [-0.46, -0.53], "principal_strains_in_the_plane_percent": [-0.53, -0.46], "strain_along_the_growth_percent": 0.25, "mean_bonds_A": {"Al–O": 1.936, "Ga–O": 1.985, "Ga–O in tetrahedra": 1.841}, "electronic_permittivity_r2scan": 3.55, "share_of_exact_exchange": 0.282, "orbitals_of_the_edges_r2scan": {"valence": {"O 2p": 0.984, "Ga 4p": 0.006, "Ga 3d": 0.006}, "conduction": {"O 2s": 0.308, "O 2p": 0.046, "Al 3s": 0.074, "Ga 4s": 0.558, "Ga 4p": 0.014}}, "gap_eV": {"r²SCAN": 3.421, "HSE06": 4.553, "dielectric-dependent hybrid": 5.61, "that hybrid with spin–orbit coupling": 5.611}, "structure_before_relaxing_A": {"symbols": ["O", "O", "O", "O", "O", "O", "O", "O", "O", "O", "O", "O", "Al", "Ga", "Al", "Ga", "Ga", "Ga", "Ga", "Ga"], "cell": [[12.086, 0.0, 0.0], [0.0, 2.991, 0.0], [-1.385157, 0.0, 5.609755]], "positions": [[1.841823, 0.0, 0.617073], [7.884823, 1.4955, 0.617073], [5.638671, 0.0, 1.441707], [11.681671, 1.4955, 1.441707], [9.389808, 0.0, 2.451463], [3.346808, 1.4955, 2.451463], [1.311034, 0.0, 3.158292], [7.354034, 1.4955, 3.158292], [5.062172, 0.0, 4.168048], [-0.980828, 1.4955, 4.168048], [8.85902, 0.0, 4.992682], [2.81602, 1.4955, 4.992682], [7.541821, 0.0, 1.761463], [1.498821, 1.4955, 1.761463], [3.159022, 0.0, 3.848292], [9.202022, 1.4955, 3.848292], [10.714303, 0.0, 1.15], [4.671303, 1.4955, 1.15], [-0.01346, 0.0, 4.459755], [6.02954, 1.4955, 4.459755]]}, "structure_after_relaxing_A": {"symbols": ["O", "O", "O", "O", "O", "O", "O", "O", "O", "O", "O", "O", "Al", "Ga", "Al", "Ga", "Ga", "Ga", "Ga", "Ga"], "cell": [[12.086, 0.0, 0.0], [0.0, 2.991, 0.0], [-1.394354, 0.0, 5.607039]], "positions": [[1.882539, 0.0, 0.622974], [7.840114, 1.4955, 0.650378], [5.682413, -0.0, 1.437517], [11.69132, 1.4955, 1.44327], [9.323348, 0.0, 2.415137], [3.377502, 1.4955, 2.496084], [1.368298, -0.0, 3.191903], [7.314145, 1.4955, 3.110955], [5.009233, 0.0, 4.169522], [-0.999674, 1.4955, 4.163769], [8.809107, 0.0, 4.984065], [2.851533, 1.4955, 4.956662], [7.500567, 0.0, 1.76191], [1.509179, 1.4955, 1.788379], [3.19108, 0.0, 3.845129], [9.182467, 1.4955, 3.81866], [10.677711, 0.0, 1.141803], [4.667216, 1.4955, 1.136328], [0.013935, 0.0, 4.465236], [6.02443, 1.4955, 4.470711]]}}, {"material": "β-Al₁.₂₅In₀.₅Ga₀.₂₅O₃", "is_an_ordered_model_of_an_alloy": true, "strains_along_the_cell_vectors_in_the_plane_percent": [-2.05, -2.0], "principal_strains_in_the_plane_percent": [-2.05, -2.0], "strain_along_the_growth_percent": 1.86, "mean_bonds_A": {"In–O": 2.123, "Al–O": 1.954, "Al–O in tetrahedra": 1.774, "Ga–O in tetrahedra": 1.814}, "electronic_permittivity_r2scan": 3.33, "share_of_exact_exchange": 0.301, "orbitals_of_the_edges_r2scan": {"valence": {"O 2s": 0.006, "O 2p": 0.97, "Al 3p": 0.017}, "conduction": {"O 2s": 0.273, "O 2p": 0.123, "In 5s": 0.273, "In 5p": 0.024, "Al 3s": 0.163, "Al 3p": 0.009, "Ga 4s": 0.136}}, "gap_eV": {"r²SCAN": 3.298, "HSE06": 4.358, "dielectric-dependent hybrid": 5.6, "that hybrid with spin–orbit coupling": 5.601}, "structure_before_relaxing_A": {"symbols": ["O", "O", "O", "O", "O", "O", "O", "O", "O", "O", "O", "O", "In", "Al", "In", "Al", "Al", "Al", "Al", "Ga"], "cell": [[12.086, 0.0, 0.0], [0.0, 2.991, 0.0], [-1.318618, 0.0, 5.717481]], "positions": [[1.849142, 0.0, 0.628923], [7.892142, 1.4955, 0.628923], [5.655771, 0.0, 1.469392], [11.698771, 1.4955, 1.469392], [9.418886, 0.0, 2.498539], [3.375886, 1.4955, 2.498539], [1.348496, 0.0, 3.218942], [7.391496, 1.4955, 3.218942], [5.111611, 0.0, 4.248088], [-0.931389, 1.4955, 4.248088], [8.91824, 0.0, 5.088558], [2.87524, 1.4955, 5.088558], [7.562714, 0.0, 1.795289], [1.519714, 1.4955, 1.795289], [3.204668, 0.0, 3.922192], [9.247668, 1.4955, 3.922192], [10.727943, 0.0, 1.172084], [4.684943, 1.4955, 1.172084], [0.039439, 0.0, 4.545397], [6.082439, 1.4955, 4.545397]]}, "structure_after_relaxing_A": {"symbols": ["O", "O", "O", "O", "O", "O", "O", "O", "O", "O", "O", "O", "In", "Al", "In", "Al", "Al", "Al", "Al", "Ga"], "cell": [[12.086, 0.0, 0.0], [0.0, 2.991, 0.0], [-1.265939, 0.0, 5.752917]], "positions": [[1.672582, -0.0, 0.565214], [8.081251, 1.4955, 0.602016], [5.483198, -0.0, 1.419561], [11.649724, 1.4955, 1.4296], [9.646263, 0.0, 2.629446], [3.247289, 1.4955, 2.273812], [1.176002, -0.0, 3.12441], [7.605404, 1.4955, 3.456544], [5.272762, 0.0, 4.269869], [-0.822863, 1.4955, 4.317723], [9.150696, 0.0, 5.178617], [2.80215, 1.4955, 5.22013], [7.57491, 0.0, 1.937122], [1.375554, 1.4955, 1.697661], [3.199449, -0.0, 3.838274], [9.459045, 1.4955, 4.037632], [10.758209, 0.0, 1.186619], [4.577634, 1.4955, 1.115994], [0.054295, -0.0, 4.562649], [6.237051, 1.4955, 4.666276]]}}], "superlattice": {"thicknesses_A": {"β-Al₀.₅Ga₁.₅O₃": 14.0, "β-Al₁.₂₅In₀.₅Ga₀.₂₅O₃": 14.4}, "atoms_held": [1, 4, 7, 10, 13, 16, 19, 21, 23, 25, 26, 28, 31, 34, 37, 39, 41, 44, 46, 48, 51, 53, 54, 56, 58, 60, 63, 66, 69, 72, 75, 78, 80, 82, 85, 88, 91, 93, 95, 98], "structure_before_relaxing_A": {"symbols": ["O", "O", "O", "O", "O", "O", "O", "O", "O", "O", "O", "O", "O", "O", "O", "O", "O", "O", "O", "O", "O", "O", "O", "O", "O", "O", "O", "O", "O", "O", "Al", "Al", "Al", "Ga", "Ga", "Ga", "Al", "Al", "Ga", "Ga", "Ga", "Ga", "Ga", "Ga", "Ga", "Ga", "Ga", "Ga", "Ga", "Ga", "O", "O", "O", "O", "O", "O", "O", "O", "O", "O", "O", "O", "O", "O", "O", "O", "O", "O", "O", "O", "O", "O", "O", "O", "O", "O", "O", "O", "O", "O", "In", "In", "Al", "Al", "In", "In", "In", "Al", "Al", "Al", "Al", "Al", "Al", "Al", "Al", "Al", "Al", "Ga", "Ga", "Ga"], "cell": [[12.086, 0.0, 0.0], [0.0, 2.991, 0.0], [5.435268, 0.0, 28.39989]], "positions": [[1.882539, 0.0, 0.622974], [12.574185, 0.0, 6.230013], [11.179831, 0.0, 11.837052], [7.840114, 1.4955, 0.650378], [6.44576, 1.4955, 6.257417], [5.051406, 1.4955, 11.864456], [5.682413, 0.0, 1.437517], [4.288059, 0.0, 7.044556], [2.893705, 0.0, 12.651595], [11.69132, 1.4955, 1.44327], [10.296966, 1.4955, 7.050309], [8.902612, 1.4955, 12.657348], [9.323348, 0.0, 2.415137], [7.928994, 0.0, 8.022176], [6.53464, 0.0, 13.629215], [3.377502, 1.4955, 2.496084], [1.983148, 1.4955, 8.103123], [12.674794, 1.4955, 13.710162], [1.368298, 0.0, 3.191903], [12.059944, 0.0, 8.798942], [7.314145, 1.4955, 3.110955], [5.919791, 1.4955, 8.717994], [5.009233, 0.0, 4.169522], [3.614879, 0.0, 9.776561], [11.086326, 1.4955, 4.163769], [9.691972, 1.4955, 9.770808], [8.809107, 0.0, 4.984065], [7.414753, 0.0, 10.591104], [2.851533, 1.4955, 4.956662], [13.543179, 1.4955, 10.563701], [7.500567, 0.0, 1.76191], [6.106213, 0.0, 7.368949], [4.711859, 0.0, 12.975988], [1.509179, 1.4955, 1.788379], [12.200825, 1.4955, 7.395418], [10.806471, 1.4955, 13.002457], [3.19108, 0.0, 3.845129], [13.882726, 0.0, 9.452168], [9.182467, 1.4955, 3.81866], [7.788113, 1.4955, 9.425699], [10.677711, 0.0, 1.141803], [9.283357, 0.0, 6.748842], [7.889003, 0.0, 12.355881], [4.667216, 1.4955, 1.136328], [3.272862, 1.4955, 6.743367], [13.964508, 1.4955, 12.350406], [12.099935, 0.0, 4.465236], [10.705581, 0.0, 10.072275], [6.02443, 1.4955, 4.470711], [4.630076, 1.4955, 10.07775], [9.639728, 0.0, 17.45927], [8.373789, 0.0, 23.212187], [3.962397, 1.4955, 17.496072], [14.782458, 1.4955, 23.248989], [13.450344, 0.0, 18.313617], [12.184405, 0.0, 24.066534], [7.53087, 1.4955, 18.323656], [6.264931, 1.4955, 24.076573], [5.527409, 0.0, 19.523502], [16.34747, 0.0, 25.276419], [11.214435, 1.4955, 19.167868], [9.948496, 1.4955, 24.920785], [10.409087, 0.0, 14.265549], [9.143148, 0.0, 20.018466], [7.877209, 0.0, 25.771383], [4.752489, 1.4955, 14.597683], [15.57255, 1.4955, 20.3506], [14.306611, 1.4955, 26.103517], [14.505847, 0.0, 15.411008], [13.239908, 0.0, 21.163925], [11.973969, 0.0, 26.916842], [8.410222, 1.4955, 15.458862], [7.144283, 1.4955, 21.211779], [5.878344, 1.4955, 26.964696], [6.297781, 0.0, 16.319756], [5.031842, 0.0, 22.072673], [15.851903, 0.0, 27.82559], [12.035235, 1.4955, 16.361269], [10.769296, 1.4955, 22.114186], [9.503357, 1.4955, 27.867103], [15.542056, 0.0, 18.831178], [14.276117, 0.0, 24.584095], [9.3427, 1.4955, 18.591717], [8.076761, 1.4955, 24.344634], [12.432534, 0.0, 14.979413], [11.166595, 0.0, 20.73233], [9.900656, 0.0, 26.485247], [6.60613, 1.4955, 15.178771], [5.340191, 1.4955, 20.931688], [16.160252, 1.4955, 26.684605], [6.639355, 0.0, 18.080675], [5.373416, 0.0, 23.833592], [12.54478, 1.4955, 18.01005], [11.278841, 1.4955, 23.762967], [9.28738, 0.0, 15.703788], [8.021441, 0.0, 21.456705], [6.755502, 0.0, 27.209622], [3.384136, 1.4955, 15.807415], [14.204197, 1.4955, 21.560332], [12.938258, 1.4955, 27.313249]]}, "structure_after_relaxing_A": {"symbols": ["O", "O", "O", "O", "O", "O", "O", "O", "O", "O", "O", "O", "O", "O", "O", "O", "O", "O", "O", "O", "O", "O", "O", "O", "O", "O", "O", "O", "O", "O", "Al", "Al", "Al", "Ga", "Ga", "Ga", "Al", "Al", "Ga", "Ga", "Ga", "Ga", "Ga", "Ga", "Ga", "Ga", "Ga", "Ga", "Ga", "Ga", "O", "O", "O", "O", "O", "O", "O", "O", "O", "O", "O", "O", "O", "O", "O", "O", "O", "O", "O", "O", "O", "O", "O", "O", "O", "O", "O", "O", "O", "O", "In", "In", "Al", "Al", "In", "In", "In", "Al", "Al", "Al", "Al", "Al", "Al", "Al", "Al", "Al", "Al", "Ga", "Ga", "Ga"], "cell": [[12.086, 0.0, 0.0], [0.0, 2.991, 0.0], [5.435268, 0.0, 28.39989]], "positions": [[1.773019, -0.0, 0.51192], [12.574185, 0.0, 6.230013], [11.13071, -0.0, 11.832899], [7.910003, 1.4955, 0.731451], [6.44576, 1.4955, 6.257417], [5.111946, 1.4955, 11.897542], [5.736502, 0.0, 1.419621], [4.288059, 0.0, 7.044556], [2.985285, 0.0, 12.733217], [11.666268, 1.4955, 1.490511], [10.296966, 1.4955, 7.050309], [8.861723, 1.4955, 12.591787], [9.347937, 0.0, 2.437929], [7.928994, 0.0, 8.022176], [6.629005, 0.0, 13.739556], [3.35493, 1.4955, 2.484293], [1.983148, 1.4955, 8.103123], [12.679169, 1.4955, 13.548031], [1.361841, 0.0, 3.169457], [12.059944, 0.0, 8.798942], [7.324757, 1.4955, 3.134974], [5.919791, 1.4955, 8.717994], [5.005148, 0.0, 4.138922], [3.614879, 0.0, 9.776561], [11.088715, 1.4955, 4.197644], [9.691972, 1.4955, 9.770808], [8.809107, 0.0, 4.984065], [7.385164, -0.0, 10.58102], [2.851533, 1.4955, 4.956662], [13.579743, 1.4955, 10.568141], [7.538398, 0.0, 1.834956], [6.106213, 0.0, 7.368949], [4.834946, 0.0, 13.048811], [1.493386, 1.4955, 1.707045], [12.200825, 1.4955, 7.395418], [10.725897, 1.4955, 12.98138], [3.159266, -0.0, 3.840435], [13.882726, 0.0, 9.452168], [9.213293, 1.4955, 3.834313], [7.788113, 1.4955, 9.425699], [10.686756, 0.0, 1.120595], [9.283357, 0.0, 6.748842], [7.86039, -0.0, 12.352471], [4.695318, 1.4955, 1.209433], [3.272862, 1.4955, 6.743367], [14.075896, 1.4955, 12.323634], [12.099935, 0.0, 4.465236], [10.696308, -0.0, 10.070504], [6.02443, 1.4955, 4.470711], [4.648468, 1.4955, 10.09932], [9.610708, -0.0, 17.459046], [8.373789, 0.0, 23.212187], [4.037021, 1.4955, 17.502592], [14.782458, 1.4955, 23.248989], [13.450344, 0.0, 18.313617], [12.177339, -0.0, 24.050752], [7.53087, 1.4955, 18.323656], [6.265863, 1.4955, 24.092713], [5.527409, 0.0, 19.523502], [16.339981, 0.0, 25.257528], [11.214435, 1.4955, 19.167868], [9.95592, 1.4955, 24.933691], [10.478008, 0.0, 14.386326], [9.143148, 0.0, 20.018466], [7.891982, 0.0, 25.770815], [4.731929, 1.4955, 14.397561], [15.57255, 1.4955, 20.3506], [14.28755, 1.4955, 26.097171], [14.58228, 0.0, 15.550973], [13.239908, 0.0, 21.163925], [12.015962, 0.0, 26.902438], [8.358003, 1.4955, 15.408027], [7.144283, 1.4955, 21.211779], [5.861149, 1.4955, 26.978244], [6.24433, -0.0, 16.289061], [5.031842, 0.0, 22.072673], [15.786681, -0.0, 27.726419], [12.016385, 1.4955, 16.406078], [10.769296, 1.4955, 22.114186], [9.52695, 1.4955, 27.893788], [15.542056, 0.0, 18.831178], [14.240546, -0.0, 24.581288], [9.3427, 1.4955, 18.591717], [8.090291, 1.4955, 24.347135], [12.543803, 0.0, 15.08136], [11.166595, 0.0, 20.73233], [9.931159, 0.0, 26.514165], [6.52798, 1.4955, 15.136094], [5.340191, 1.4955, 20.931688], [16.149985, 1.4955, 26.605215], [6.618628, -0.0, 18.06989], [5.373416, 0.0, 23.833592], [12.556478, 1.4955, 18.03119], [11.278841, 1.4955, 23.762967], [9.252541, -0.0, 15.719467], [8.021441, 0.0, 21.456705], [6.764435, 0.0, 27.180728], [3.50863, 1.4955, 15.770239], [14.204197, 1.4955, 21.560332], [12.955628, 1.4955, 27.377961]]}}, "run_times": ["r²SCAN relaxation of a strained layer in the DFT code, 2 runs (20 atoms): 28 to 67 s each on 16 vCPUs (AMD EPYC).", "r²SCAN bands and permittivity of a strained layer in the DFT code, 2 runs (20 atoms): 60 to 121 s each on 16 vCPUs (AMD EPYC).", "r²SCAN, HSE06, dielectric-dependent hybrid and spin–orbit levels of a strained layer in the DFT code, 2 runs (20 atoms): 61 to 83 s each on 16 vCPUs (AMD EPYC).", "r²SCAN relaxation of the superlattice (100 atoms): 69 s on 16 vCPUs (AMD EPYC)."]}